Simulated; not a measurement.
{"formula": "Rb2CuCl4", "space_group": "Cmce", "property": "the elastic constants, and the bulk, shear and Young's moduli", "method": {"name": "small strains, starting from the crystal as relaxed in rVV10", "program": "VASP 6.6.1", "run_in": "rVV10", "as_run": ["VASP strained the relaxed crystal, in rVV10."], "in_general": "The cell is strained slightly along each independent direction, its atoms are relaxed, and the elastic constants are read from the stresses, in the ground state's own method and magnetic order. The moduli are Hill's means for a dense polycrystal at 0 K. They say how a perfect crystal gives at first, and nothing of when it yields or breaks. Our DFT code, VASP or ABINIT gives the forces and stresses, and our own scripts fit the constants to them. Outside our DFT code they also relax the atoms, and they correct VASP's stress for its cutoff.", "caveats": ["The ground state's runs didn't search the filling of the open d or f shell, so a state of lower energy, perhaps with a gap, may have been missed."]}, "notes": ["VASP strained the relaxed crystal, in rVV10."], "caution": "Some of these results are doubtful; see the notes after them.", "structure": {"cell": {"a": 15.693, "b": 7.087, "c": 7.088}, "sites": [["Rb", "8d", 0.3599, 0, 0], ["Cu", "4a", 0, 0, 0], ["Cl", "8d", 0.1538, 0, 0], ["Cl", "8f", 0, 0.2302, 0.2302]], "relaxed_in": "rVV10", "starting_structure": "a measured one from the Crystallography Open Database"}, "values": {"bulk_modulus_in_GPa": 21, "shear_modulus_in_GPa": 8, "Young's_modulus_in_GPa": 22}, "notes_on_the_results": {"notes": ["Elastic constants in GPa (atoms relaxed under strains of about 2%, x along a and y in the plane of a and b): C₁₁ = 49.0, C₁₂ = 14.9, C₁₃ = 14.8, C₂₂ = 32.6, C₂₃ = 10.8, C₃₃ = 32.2, C₄₄ = 14.7, C₅₅ = 4.1, C₆₆ = 4.1.", "A polycrystal, by Hill's mean: bulk modulus 21.1 GPa, shear modulus 8.2 GPa, Young's modulus 21.7 GPa, Poisson's ratio 0.33. The crystal is so anisotropic that the mean is only a rough guide, since Reuss's and Voigt's bounds put the shear modulus between 6.9 and 9.5 GPa.", "A strain moves atoms by up to 0.07 Å, so a constant may depend on the strain's size."]}, "run_times": {"this_calculation": ["The learned potential PET-OMat, finite-difference Hessian to precondition DFT's relaxation, 7 runs (14 atoms): 11 s each on 4 vCPUs (AMD EPYC), summing to 77 s.", "VASP, rVV10 relaxation in a fixed cell for the elastic constants, 7 runs (14 atoms, 8×8×8 k-mesh, spin-polarised): from 23 min (2 steps) to 2.2 h (4 steps) on 16 vCPUs (AMD EPYC), summing to 11 h.", "VASP, rVV10 single point for the elastic constants (14 atoms, 8×8×8 k-mesh, spin-polarised): 21 min on 16 vCPUs (AMD EPYC).", "Together these used 184 vCPU-hours."]}}